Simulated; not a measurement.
{"conductor": "TaP (TaAs type)", "space_group": "I4_1md (109)", "shape": "a free-standing (100) film", "atoms_in_the_bare_cut's_repeat": "Ta6P6", "nominal_thickness_nm_at_r²SCAN's_lattice": 0.5, "series": ["The (100) films of TaP (TaAs type)"], "about": "The ballistic conductance counts the channels that are open along the current, with the atoms at rest. It's the most that this perfect periodic structure could pass, with ideal contacts, and isn't a resistivity: a real line conducts far less once it's longer than a mean free path, and roughness can scatter its surface's states most.", "method": "Plane-wave PAW DFT in VASP, in r²SCAN, PBEsol and RPBE, at 450 eV, with the datasets P and Ta_pv, about 15 Å of vacuum and no dipole correction. The structure is r²SCAN's, and in PBEsol and RPBE it's scaled evenly to that method's own bulk volume, without being relaxed again. The self-consistent run, which gives the work function, has a Gaussian smearing of 0.06 eV, and k-points that span 60 Å or more. In its fixed potential we took the bands and their slopes at 108 k-points in r²SCAN. Our own script then continued each level linearly across its cell of that mesh, found the chemical potential at 300 K, and averaged the number of open channels over the electrons' energies. The bulk's values are calculated likewise, along the same direction, with our tests' finer mesh and shorter step, which may still leave them a few per cent too high. The nominal thickness is that of a layer that holds the conductor's atoms at the bulk's mean volume for an atom. The excess energy is at 0 K, over as much of the bulk crystal as its atoms make. 1 fΩ m² is 10⁻¹⁵ Ω m², and one quantum is 77.5 µS.", "structure_found_by": "It's a flat cut through the crystal. It keeps r²SCAN's bulk lattice along its plane, in the shortest repeat. PBEsol relaxed all its atoms, both as cut and from a shaken start with no symmetry. The shaken one ended no lower, to within 5 meV, so r²SCAN then relaxed the other. Longer repeats and other packings weren't searched, so it needn't be the lowest form, and a real film might reconstruct or break up. r²SCAN's relaxation has 0.1 eV of smearing, and k-points that span 40 Å or more. With those it also tried a start with parallel moments and one with mixed signs. The cell is 0.060 eV lower with moments, so it was relaxed again with them, and the other methods start from those. Each method's final run also started from larger moments, whose state is taken, with no further relaxation, if it's over 3 meV lower. Another magnetic order may be lower still.", "tests": "Our sums gave free electrons' exact conductance within 1% in one, two and three dimensions, but they can miscount at a node or a small gap, usually upwards, unless the mesh there is very fine. Several metals' bulk conductances are within about 1% of those that a second code, our DFT code, gave by another method, and CoSi's and CuAl2's within 3%. A finer mesh moved most tested bulks' by at most about 1%. In seven films, of Cu, Ru, Mo, NiAl, MoP, CoSi and NbAs, a cutoff of 600 eV, 5 Å more vacuum, denser k-points or a finer mesh for the bands moved r²SCAN's conductance by at most 1.1%, its excess energy by 0.4% and its work function by 0.03 eV (0.7%). ", "lab_check": "The conductance hasn't been checked against measurements. The work functions missed our check, on 24 clean faces of ten elements, in films of 1.5 nm or more, against Derry, Kern and Worth's recommended values (as arXiv:1902.07811 quotes them). On average r²SCAN's were 0.28 eV (5.9%) off, PBEsol's 0.20 eV (4.2%) and RPBE's 0.41 eV (8.7%), mostly too low, where our mark was 5%. Their changes between faces were 38 to 43% off, against a mark of 35%, though about 89% had the right sign.", "doubts": ["Some of these results are doubtful; see the notes after them."], "results": {"r²SCAN": {"ballistic_conductance_along": {"[010]": {"in_quanta_of_2e2_over_h_per_nm_of_width": 2.48, "per_area_of_the_cross_section_per_fOhm_m2": 0.385, "the_bulk's_per_fOhm_m2": 0.0484, "over_the_bulk's": 7.95, "quanta_with_the_chemical_potential_shifted_by_eV": {"-0.2": 3.39, "-0.1": 3.3, "+0.1": 2.24, "+0.2": 2.92}, "percent_in_the_up_spin": 70, "conductivity_over_the_bulk's_if_all_states_had_one_lifetime": 3.72}, "[001]": {"in_quanta_of_2e2_over_h_per_nm_of_width": 1.37, "per_area_of_the_cross_section_per_fOhm_m2": 0.212, "the_bulk's_per_fOhm_m2": 0.0235, "over_the_bulk's": 9.03, "quanta_with_the_chemical_potential_shifted_by_eV": {"-0.2": 1.59, "-0.1": 1.57, "+0.1": 1.28, "+0.2": 1.25}, "percent_in_the_up_spin": 67, "conductivity_over_the_bulk's_if_all_states_had_one_lifetime": 4.65}}, "density_of_states_at_the_chemical_potential_per_eV_and_atom_of_the_conductor": 0.492, "the_bulk's_density_of_states": 0.0328, "work_function_eV": 4.82, "excess_energy_eV_per_atom": 1.152, "excess_energy_per_nominal_surface_J_m2": 2.92, "moments_in_the_atoms'_spheres_muB": {"least": -0.05, "most": 0.37, "sum": 0.65}}, "PBEsol": {"lengths_scaled_by": 0.994, "ballistic_conductance_along": {"[010]": {"in_quanta_of_2e2_over_h_per_nm_of_width": 3.68, "per_area_of_the_cross_section_per_fOhm_m2": 0.575, "the_bulk's_per_fOhm_m2": 0.0482, "over_the_bulk's": 11.9, "quanta_with_the_chemical_potential_shifted_by_eV": {"-0.2": 2.7, "-0.1": 3.06, "+0.1": 3.76, "+0.2": 3.65}, "percent_in_the_up_spin": 61, "conductivity_over_the_bulk's_if_all_states_had_one_lifetime": 5.88}, "[001]": {"in_quanta_of_2e2_over_h_per_nm_of_width": 1.78, "per_area_of_the_cross_section_per_fOhm_m2": 0.278, "the_bulk's_per_fOhm_m2": 0.0241, "over_the_bulk's": 11.5, "quanta_with_the_chemical_potential_shifted_by_eV": {"-0.2": 1.71, "-0.1": 1.55, "+0.1": 1.57, "+0.2": 1.52}, "percent_in_the_up_spin": 58, "conductivity_over_the_bulk's_if_all_states_had_one_lifetime": 6.11}}, "density_of_states_at_the_chemical_potential_per_eV_and_atom_of_the_conductor": 0.739, "the_bulk's_density_of_states": 0.0335, "work_function_eV": 4.73, "excess_energy_eV_per_atom": 1.201, "excess_energy_per_nominal_surface_J_m2": 3.08, "moments_in_the_atoms'_spheres_muB": {"least": -0.01, "most": 0.19, "sum": 0.44}}, "RPBE": {"lengths_scaled_by": 1.0073, "ballistic_conductance_along": {"[010]": {"in_quanta_of_2e2_over_h_per_nm_of_width": 2.95, "per_area_of_the_cross_section_per_fOhm_m2": 0.455, "the_bulk's_per_fOhm_m2": 0.0478, "over_the_bulk's": 9.52, "quanta_with_the_chemical_potential_shifted_by_eV": {"-0.2": 3.06, "-0.1": 3.06, "+0.1": 2.92, "+0.2": 3.6}, "percent_in_the_up_spin": 63, "conductivity_over_the_bulk's_if_all_states_had_one_lifetime": 4.46}, "[001]": {"in_quanta_of_2e2_over_h_per_nm_of_width": 1.58, "per_area_of_the_cross_section_per_fOhm_m2": 0.244, "the_bulk's_per_fOhm_m2": 0.0239, "over_the_bulk's": 10.2, "quanta_with_the_chemical_potential_shifted_by_eV": {"-0.2": 1.61, "-0.1": 1.56, "+0.1": 1.42, "+0.2": 1.56}, "percent_in_the_up_spin": 60, "conductivity_over_the_bulk's_if_all_states_had_one_lifetime": 5.45}}, "density_of_states_at_the_chemical_potential_per_eV_and_atom_of_the_conductor": 0.64, "the_bulk's_density_of_states": 0.036, "work_function_eV": 4.57, "excess_energy_eV_per_atom": 1.024, "excess_energy_per_nominal_surface_J_m2": 2.56, "moments_in_the_atoms'_spheres_muB": {"least": -0.02, "most": 0.27, "sum": 0.54}}, "PBEsol+SOC": {"no_result": "It's magnetic in PBEsol, and we added spin–orbit coupling only where there are no moments."}}, "agreement_on_the_conductance_per_area": {"[010]": {"range_across_methods_as_percent_of_their_mean": 40, "it_is": "above the bulk's in every method"}, "[001]": {"range_across_methods_as_percent_of_their_mean": 27, "it_is": "above the bulk's in every method"}}, "inside_the_film": {"about": "In r²SCAN. The shares of the conductance along [010] weigh each state by its projections on the atoms' spheres, which favour d orbitals.", "layers": 3, "spacings_of_the_top_layers_in_the_bulk_and_here_A": [[1.662, 1.623], [1.662, 1.623]], "percent_of_the_conductance_by_layer_from_the_top": [["Ta2P2", 35.1], ["Ta2P2", 29.8], ["Ta2P2", 35.1]]}, "structure_in_r²SCAN": {"repeat_A": [[3.3248, 0.0, 0.0], [0.0, 11.3964, 0.0]], "currents'_directions": {"[010]": [1.0, 0.0, 0.0], "[001]": [0.0, -1.0, 0.0]}, "atoms_A": [["P", 1.662, 7.526, 7.577], ["P", 0.0, 4.584, 7.455], ["Ta", 1.662, 2.753, 7.543], ["Ta", 0.0, 0.254, 7.532], ["P", 0.0, 1.969, 9.15], ["P", 1.662, 10.578, 9.15], ["Ta", 0.0, 8.542, 9.15], ["Ta", 1.662, 5.612, 9.15], ["P", 1.662, 7.526, 10.723], ["P", 0.0, 4.584, 10.845], ["Ta", 1.662, 2.753, 10.757], ["Ta", 0.0, 0.254, 10.768]], "their_moments_muB": [0.0, -0.01, -0.05, 0.37, -0.02, -0.02, 0.04, 0.03, 0.0, -0.01, -0.05, 0.37]}, "notes_on_the_results": {"doubts": ["It has moments in r²SCAN, unlike the bulk in these runs. r²SCAN tends to overestimate a metal's moments, so they may be too large or spurious."]}, "run_times": ["r²SCAN relaxation of a bulk crystal, in VASP, 2 runs (4 atoms): 54 to 181 s each on 16 vCPUs (AMD EPYC, Intel Xeon).", "r²SCAN bands of a bulk crystal, in VASP (4 atoms): 4,726 s on 32 vCPUs (Intel Xeon).", "PBEsol relaxation of a bulk crystal, in VASP, 2 runs (4 atoms): 17 to 97 s each on 16 vCPUs (AMD EPYC).", "PBEsol bands of a bulk crystal, in VASP (4 atoms): 1,688 s on 32 vCPUs (Intel Xeon).", "RPBE relaxation of a bulk crystal, in VASP, 2 runs (4 atoms): 16 to 93 s each on 16 vCPUs (AMD EPYC, Intel Xeon).", "RPBE bands of a bulk crystal, in VASP (4 atoms): 1,651 s on 32 vCPUs (Intel Xeon).", "PBEsol bands with spin–orbit coupling of a bulk crystal, in VASP (4 atoms): 15,539 s on 32 vCPUs (Intel Xeon).", "PBEsol relaxation of a film, in VASP, 2 runs (12 atoms): 581 to 1,032 s each on 16 vCPUs (AMD EPYC).", "r²SCAN relaxation of a film, in VASP, 2 runs (12 atoms): 642 to 1,782 s each on 16 vCPUs (AMD EPYC, Intel Xeon).", "r²SCAN single point of a film, in VASP, 3 runs (12 atoms): 901 to 1,041 s each on 16 vCPUs (AMD EPYC).", "r²SCAN bands of a film, in VASP (12 atoms): 4,750 s on 16 vCPUs (AMD EPYC).", "r²SCAN single point of a bulk crystal, in VASP (4 atoms): 228 s on 16 vCPUs (AMD EPYC).", "PBEsol bands of a film, in VASP (12 atoms): 1,401 s on 16 vCPUs (AMD EPYC).", "PBEsol single point of a film, in VASP (12 atoms): 332 s on 16 vCPUs (AMD EPYC).", "PBEsol single point of a bulk crystal, in VASP (4 atoms): 96 s on 16 vCPUs (AMD EPYC).", "RPBE bands of a film, in VASP (12 atoms): 1,548 s on 16 vCPUs (Intel Xeon).", "RPBE single point of a film, in VASP (12 atoms): 458 s on 16 vCPUs (AMD EPYC).", "RPBE single point of a bulk crystal, in VASP (4 atoms): 173 s on 16 vCPUs (AMD EPYC)."]}